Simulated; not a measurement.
{"material": "amorphous SiO₂/largely crystalline HfO₂ with an oxide layer of 50% Ce and 50% In", "family": "dipole layers between amorphous silica and largely crystalline hafnia", "design": {"dopant": "Ce", "codopant": "In", "share": 50}, "added_cations_1e14_per_cm2": {"Ce": 3.63, "In": 3.63}, "method": "Learned potentials made this structure. NEP89 quenched the two films, and PET-MAD relaxed them, and then, with every mass set to 25 u, melted the middle of the stack at 5000 K, held it at 3200 K for 4.5 ps, cooled it to 1400 K in 9 ps and then to 100 K, and relaxed it. r²SCAN at 500 eV (PAW, Γ point, dipole correction) then relaxed it for up to 12 steps, towards 0.12 eV/Å. Atoms tagged 0 stayed where the potentials put them, and those tagged 2 moved as one body. The undoped stacks' and crystalline oxides' values were calculated beforehand in the DFT code, with the same PAW files. A threshold shift is the vacuum step of a blank, which is the same stack with a layer of HfO₂, less this stack's.", "check_against_measurements": "This method missed its check: for six elements, differences between mean shifts were 0.32 V off, where 0.25 was allowed and predicting no change gives 0.44. That supports a large change's direction, and not its size. The other quantities are unchecked. No measured shift was compared for Ce. No measured shift was compared for In.", "limits": "There is no silicon channel, gate metal or fixed charge, and the layer was put at the interface by hand. The potentials have no explicit long-range electrostatics. PET-MAD's energies favour large dipoles more than r²SCAN's do, so it probably exaggerates differences between layers. The slab's free faces can set its gap. The melt's height is fixed by an assumed volume for each oxide, which the added thickness mostly repeats.", "note": "This is one small glass. Its step scatters from glass to glass by 0.6 to 1.2 V, depending on the layer, so only the mean of many is a prediction. A state's shares are as the DFT code divides it among the atoms, and another division would give other shares.", "zero_of_the_shifts": "The blank only adds HfO₂ to HfO₂, which should shift nothing, yet its vacuum step lies 0.26 ± 0.05 V from that of the stack with no layer, for an unknown cause. So the zero of these shifts is unsure by about that much, and those from the blank were mostly more negative than the measured ones.", "threshold_shift_of_all_cells_V": {"mean": -0.339, "standard_error": 0.061, "cells": 121, "mean_from_the_stack_with_no_layer": -0.083}, "r2SCAN": {"vacuum_step_hafnia_less_silica_eV": -1.142, "slab_gap_eV": 1.581, "highest_filled_state_shares": {"O": 0.95, "Si": 0.0, "Hf": 0.04, "Ce": 0.01, "In": 0.0}, "lowest_empty_state_shares": {"O": 0.03, "Si": 0.0, "Hf": 0.0, "Ce": 0.97, "In": 0.0}, "threshold_shift_V": -0.634, "largest_force_left_eV_per_angstrom": 0.597, "dopants": {"Ce": {"effective_coordination_number": 4.69, "oxygen_bond_angstrom": 2.216, "share_of_its_oxygens_on_Si": 0.41, "share_of_its_oxygens_on_Hf": 0.53}, "In": {"effective_coordination_number": 4.72, "oxygen_bond_angstrom": 2.148, "share_of_its_oxygens_on_Si": 0.73, "share_of_its_oxygens_on_Hf": 0.33}}, "Si_O_Si_bridges": 39, "oxygens_on_one_Si": 18, "O_O_bonds": 0}, "structure_from_the_learned_potentials": {"cell_angstrom": [10.5, 10.5, 30.0], "elements": "O O Si O Si Si Si O O O O Si O O O O O O O Si O Si O Si O Si Si O O Si O Si O O O O O Si O O Si O Si Si O O Si O O O O Si Si O O O Si O Si O O O O O O O O Si O Si Si O O O O O Hf O O Hf Hf Hf O O Hf O O O O O Hf O O Hf Hf Hf Hf O O O O O Hf O Hf O O O Hf O O O O O O O Hf Hf Hf Hf Hf O Hf Hf O O O O O O Hf O O Hf O O O Hf O O Hf O O O O O O O O Ce O O O In Ce Ce O In In O In Ce O O O O", "tags": "1010111001001001011010101001001001000011101110100000010011100111011000101121211111112112222112121211112112212112222211111121211111112111122111111111111111111111111111", "positions_angstrom": [[3.703, 1.515, 10.389], [4.858, 1.587, 7.926], [5.049, 6.938, 9.771], [4.294, 5.002, 7.005], [9.995, 5.023, 13.834], [4.089, 2.172, 11.854], [0.911, 10.076, 13.625], [9.667, 4.363, 6.409], [8.791, 8.791, 8.552], [0.19, 4.078, 16.813], [9.619, 6.216, 8.072], [8.195, 3.984, 7.03], [4.485, 6.086, 11.011], [8.882, 0.385, 5.458], [7.023, 5.058, 6.674], [10.103, 3.37, 10.679], [2.601, 3.229, 6.193], [4.94, 1.227, 12.897], [7.588, 2.493, 10.765], [2.325, 1.642, 6.294], [5.924, 3.617, 14.602], [7.65, 1.052, 6.304], [1.687, 9.11, 18.301], [9.894, 7.629, 8.809], [4.941, 3.572, 11.709], [5.708, 5.776, 7.262], [1.197, 8.036, 6.533], [9.838, 6.032, 12.585], [0.794, 8.129, 8.13], [0.125, 5.529, 6.979], [5.875, 8.163, 10.378], [8.999, 10.402, 8.558], [2.305, 1.253, 7.897], [1.971, 6.035, 18.204], [0.942, 1.291, 5.551], [7.701, 0.554, 7.856], [5.988, 5.991, 8.849], [3.509, 1.893, 8.804], [5.727, 8.759, 13.071], [7.9, 7.742, 12.006], [4.896, 5.117, 12.227], [0.524, 9.231, 5.68], [6.566, 8.761, 11.711], [3.699, 1.364, 17.017], [8.45, 4.816, 14.384], [8.339, 3.732, 8.627], [6.806, 5.003, 14.484], [3.242, 3.494, 8.813], [4.696, 9.592, 7.37], [5.389, 7.23, 6.6], [7.774, 2.646, 6.251], [4.857, 0.524, 6.669], [4.173, 8.086, 7.277], [8.171, 5.212, 10.775], [3.883, 7.493, 8.771], [3.593, 0.827, 5.685], [8.585, 3.693, 10.227], [0.063, 3.508, 13.713], [8.882, 6.545, 11.388], [1.544, 5.079, 7.639], [6.196, 0.616, 5.77], [3.679, 5.28, 13.303], [2.704, 2.616, 12.633], [9.9, 7.298, 10.379], [0.556, 6.672, 5.912], [9.119, 0.484, 10.098], [10.362, 8.865, 14.012], [10.387, 0.167, 6.038], [2.803, 8.039, 6.417], [2.924, 4.26, 7.408], [8.026, 0.982, 11.262], [10.269, 0.291, 7.648], [2.412, 2.664, 21.788], [8.4, 0.998, 21.725], [6.001, 4.378, 22.718], [8.503, 9.78, 15.976], [1.726, 6.124, 23.695], [4.936, 2.616, 21.281], [5.118, 9.245, 18.249], [3.509, 8.34, 17.729], [8.749, 7.933, 19.687], [3.55, 4.677, 17.906], [4.62, 6.512, 17.962], [8.388, 7.74, 21.729], [9.411, 0.876, 23.473], [7.43, 2.736, 19.941], [2.484, 9.577, 21.883], [5.999, 0.878, 22.726], [8.197, 2.625, 23.82], [3.055, 7.876, 23.657], [6.889, 6.13, 22.1], [0.68, 0.628, 14.867], [0.734, 0.328, 12.221], [1.726, 9.622, 23.699], [4.0, 7.876, 21.786], [6.889, 2.627, 22.101], [1.588, 2.5, 19.858], [8.195, 6.12, 23.816], [0.535, 5.836, 14.771], [0.293, 7.872, 20.571], [2.992, 7.876, 19.955], [2.484, 6.109, 21.846], [9.413, 4.376, 23.46], [2.418, 9.35, 13.721], [0.398, 6.046, 16.89], [3.051, 0.874, 23.646], [10.474, 2.618, 22.757], [7.424, 7.982, 17.887], [6.889, 9.628, 22.104], [8.42, 4.423, 21.684], [4.949, 6.11, 21.272], [8.194, 9.622, 23.826], [10.473, 6.123, 22.76], [10.473, 9.622, 22.768], [5.998, 7.878, 22.727], [0.686, 4.371, 24.533], [3.989, 4.364, 21.794], [3.956, 0.864, 21.757], [6.644, 9.942, 17.278], [9.052, 4.39, 19.701], [6.879, 2.704, 17.89], [0.536, 4.416, 20.401], [9.411, 7.876, 23.469], [1.376, 6.227, 20.111], [3.053, 4.378, 23.645], [3.731, 1.778, 15.415], [0.143, 1.05, 17.378], [4.942, 9.631, 21.291], [9.548, 7.44, 16.343], [7.975, 4.483, 17.905], [6.607, 6.09, 17.843], [7.624, 9.604, 20.231], [0.686, 0.876, 24.542], [8.993, 0.852, 19.758], [3.163, 10.346, 16.831], [6.263, 5.566, 13.02], [5.469, 4.152, 17.829], [1.725, 2.623, 23.693], [0.685, 7.87, 24.54], [2.86, 0.831, 20.003], [1.358, 9.59, 20.162], [0.428, 0.854, 20.513], [9.908, 2.637, 19.18], [3.066, 4.31, 19.874], [7.726, 0.823, 18.166], [4.137, 8.086, 15.581], [7.405, 6.168, 19.905], [8.339, 1.205, 12.866], [6.956, 10.262, 11.222], [2.71, 7.028, 14.562], [5.282, 1.39, 17.529], [6.686, 6.083, 15.7], [7.817, 2.333, 16.011], [6.762, 1.638, 14.237], [0.303, 9.601, 16.716], [8.378, 8.164, 14.766], [3.033, 4.971, 15.939], [4.344, 9.997, 14.289], [3.59, 3.558, 14.523], [6.099, 10.413, 15.32], [0.625, 2.33, 12.088], [10.011, 2.385, 15.898], [2.848, 2.556, 17.855], [1.697, 7.648, 16.292], [9.795, 9.57, 18.939], [9.918, 6.204, 18.835]]}, "structure_after_r2SCAN": {"cell_angstrom": [10.5, 10.5, 30.0], "elements": "O O Si O Si Si Si O O O O Si O O O O O O O Si O Si O Si O Si Si O O Si O Si O O O O O Si O O Si O Si Si O O Si O O O O Si Si O O O Si O Si O O O O O O O O Si O Si Si O O O O O Hf O O Hf Hf Hf O O Hf O O O O O Hf O O Hf Hf Hf Hf O O O O O Hf O Hf O O O Hf O O O O O O O Hf Hf Hf Hf Hf O Hf Hf O O O O O O Hf O O Hf O O O Hf O O Hf O O O O O O O O Ce O O O In Ce Ce O In In O In Ce O O O O", "tags": "1010111001001001011010101001001001000011101110100000010011100111011000101121211111112112222112121211112112212112222211111121211111112111122111111111111111111111111111", "positions_angstrom": [[3.609, 1.383, 10.348], [4.858, 1.587, 7.926], [4.954, 6.824, 9.783], [4.294, 5.002, 7.005], [9.739, 4.82, 13.665], [3.948, 1.963, 11.842], [0.722, 9.939, 13.432], [9.667, 4.363, 6.409], [8.791, 8.791, 8.552], [-0.312, 3.982, 16.624], [9.619, 6.216, 8.072], [8.195, 3.984, 7.03], [4.205, 5.805, 10.772], [8.882, 0.385, 5.458], [7.023, 5.058, 6.674], [10.029, 3.288, 10.674], [2.601, 3.229, 6.193], [4.768, 0.97, 12.862], [7.509, 2.426, 10.734], [2.325, 1.642, 6.294], [5.667, 3.488, 14.332], [7.65, 1.052, 6.304], [1.281, 8.962, 18.065], [9.894, 7.629, 8.809], [4.76, 3.377, 11.669], [5.708, 5.776, 7.262], [1.197, 8.036, 6.533], [9.948, 5.761, 12.362], [0.794, 8.129, 8.13], [0.125, 5.529, 6.979], [5.661, 7.937, 10.675], [8.999, 10.402, 8.558], [2.305, 1.253, 7.897], [1.53, 5.884, 17.934], [0.942, 1.291, 5.551], [7.701, 0.554, 7.856], [5.988, 5.991, 8.849], [3.509, 1.893, 8.804], [6.196, 8.843, 13.209], [7.96, 7.604, 11.916], [4.608, 4.948, 12.068], [0.524, 9.231, 5.68], [6.668, 8.653, 11.684], [3.374, 1.172, 16.916], [8.148, 4.726, 14.027], [8.339, 3.732, 8.627], [6.523, 4.88, 14.226], [3.242, 3.494, 8.813], [4.696, 9.592, 7.37], [5.389, 7.23, 6.6], [7.774, 2.646, 6.251], [4.857, 0.524, 6.669], [4.173, 8.086, 7.277], [8.108, 5.155, 10.714], [3.883, 7.493, 8.771], [3.593, 0.827, 5.685], [8.524, 3.624, 10.217], [-0.198, 3.297, 13.674], [8.934, 6.424, 11.3], [1.544, 5.079, 7.639], [6.196, 0.616, 5.77], [3.378, 5.148, 13.121], [2.562, 2.4, 12.623], [9.952, 7.262, 10.36], [0.556, 6.672, 5.912], [9.097, 0.487, 10.086], [10.192, 8.746, 13.873], [10.387, 0.167, 6.038], [2.803, 8.039, 6.417], [2.924, 4.26, 7.408], [7.912, 0.889, 11.184], [10.269, 0.291, 7.648], [1.914, 2.468, 21.492], [7.85, 0.723, 21.434], [5.481, 4.191, 22.419], [8.524, 10.017, 15.658], [1.206, 5.938, 23.396], [4.436, 2.426, 20.972], [4.485, 8.979, 18.216], [3.002, 7.967, 17.57], [8.323, 7.76, 19.419], [3.106, 4.474, 17.648], [4.192, 6.258, 17.789], [7.857, 7.674, 21.417], [8.891, 0.689, 23.174], [6.97, 2.546, 19.695], [1.976, 9.393, 21.587], [5.479, 0.691, 22.426], [7.677, 2.439, 23.52], [2.536, 7.689, 23.357], [6.369, 5.944, 21.801], [0.539, 0.577, 14.62], [0.599, 0.16, 12.008], [1.206, 9.435, 23.399], [3.496, 7.685, 21.514], [6.37, 2.44, 21.801], [1.094, 2.304, 19.537], [7.675, 5.933, 23.516], [0.157, 5.686, 14.677], [-0.186, 7.683, 20.33], [2.489, 7.603, 19.697], [1.989, 5.903, 21.575], [8.893, 4.189, 23.161], [2.227, 9.211, 13.593], [-0.104, 5.956, 16.688], [2.532, 0.687, 23.347], [9.955, 2.431, 22.457], [6.989, 7.804, 17.575], [6.37, 9.441, 21.804], [7.902, 4.251, 21.396], [4.448, 5.917, 20.98], [7.675, 9.435, 23.526], [9.954, 5.937, 22.46], [9.953, 9.435, 22.469], [5.479, 7.691, 22.428], [0.166, 4.184, 24.233], [3.477, 4.168, 21.512], [3.436, 0.681, 21.466], [6.144, 9.685, 17.588], [8.588, 4.218, 19.446], [6.455, 2.512, 17.633], [0.042, 4.232, 20.129], [8.891, 7.689, 23.169], [0.906, 6.056, 19.855], [2.534, 4.191, 23.345], [3.727, 1.634, 15.357], [0.085, 0.946, 17.23], [4.427, 9.442, 21.021], [9.158, 7.461, 16.143], [7.519, 4.304, 17.678], [6.165, 5.86, 17.557], [6.959, 9.441, 19.752], [0.166, 0.689, 24.243], [8.536, 0.719, 19.508], [2.832, 10.169, 16.522], [5.95, 5.528, 12.814], [5.023, 3.943, 17.443], [1.205, 2.436, 23.394], [0.165, 7.684, 24.241], [2.351, 0.645, 19.686], [0.827, 9.456, 19.89], [-0.059, 0.739, 20.307], [9.424, 2.472, 18.864], [2.567, 4.12, 19.593], [7.438, 0.724, 17.83], [3.745, 7.793, 15.388], [6.938, 6.013, 19.631], [8.104, 0.996, 12.812], [6.923, 10.1, 10.97], [2.233, 6.85, 14.302], [4.862, 1.124, 17.635], [6.373, 5.905, 15.482], [7.431, 2.266, 15.793], [6.468, 1.349, 14.162], [0.059, 9.485, 16.381], [7.86, 8.396, 14.664], [2.628, 4.782, 15.699], [3.963, 9.88, 14.614], [3.456, 3.408, 14.396], [5.886, 10.043, 15.5], [0.493, 2.164, 12.046], [9.655, 2.146, 15.795], [2.45, 2.376, 17.592], [1.318, 7.476, 16.078], [9.358, 9.438, 18.788], [9.429, 6.061, 18.608]]}, "run_times": ["melt and quench of 2 cells with the learned potential PET-MAD, 64 runs (166 atoms): 2,064 to 6,425 s each on 4 vCPUs (AMD EPYC, Intel Xeon).", "r²SCAN relaxation, 127 runs (166 atoms): 439 to 4,465 s each on 16 vCPUs (AMD EPYC, Intel Xeon).", "HSE06 single point, 4 runs (166 atoms): 802 to 1,595 s each on 16 vCPUs (AMD EPYC, Intel Xeon).", "r²SCAN relaxation, with no result as it passed its time limit: 21,604 s on 16 vCPUs (AMD EPYC)."]}